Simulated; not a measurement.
{"film": "amorphous SiO₂ of low density", "guest": "Ge", "method": "Plane-wave PAW DFT in our DFT code, at Γ, in fixed periodic cells with one added atom of the guest. Many starts were proposed by a learned potential, and r²SCAN found every structure here, with a cutoff of 330 eV, coarse grids and a held total spin. Energies are single points at those structures, with a free spin and the program's search for lower electronic states, in r²SCAN, r²SCAN+rVV10 and PBEsol at 570 eV, and in HSE06 and DD-PBE0 at 510 eV. (The cutoffs are smooth, and the program's warnings quote their upper ends, 10% higher.) Another method may prefer another site, spin or path than r²SCAN's. DD-PBE0 is PBE0 with 1/ε∞ of exact exchange, here 0.51. A full shell with a wide gap was tested for a magnetic state only in r²SCAN. There is no spin–orbit coupling, and no thermal or zero-point term. A cell's highest filled and lowest empty Kohn–Sham levels are given where they lie at the guest, shifted for its images, which can put them outside the gap.", "cells": "The film is modelled by 5 periodic cells, with no surface, which were chosen from 12 for a low energy and a wide gap. Each was built from chosen groups, with no dangling bond, by Wooten, Winer and Weaire's bond switching on our own rough springs, at a chosen 1.8 g/cm³, so its chemistry is assumed, and a deposited film has more defects. The learned potential PET-MAD-S 1.6 then relaxed each, with or without a brief anneal, and kept whichever of 60 or more local disturbances lowered it, and r²SCAN+rVV10 relaxed it to zero stress. This record uses 2 of them.", "check_against_measurements": "We found no measured energy of solution or charge level to check these against. Ten ions' bonds in silica, two silicate glasses and As₂Se₃ were a mean of 3.7% from those in X-ray absorption, and mostly too long, which missed our mark of 3%. The measured ions have compensating charges nearby, which these lack, and six are in a glass of another composition.", "known_errors": "Cells scatter by a median 0.14 eV, and in 10 trials another seed's first search moved the stablest energy by a mean of 0.15 eV (each about 6% of a typical one), and at worst by 0.65 eV. In cells four times as large, 9 energies at charge +1 moved by a mean of 0.02 eV (about 1%), 16 at +2 by 0.10 eV (2%), and 10 at higher charges by 0.25 eV (5%), and at worst by 0.53 eV. About a tenth of charged sites have a potential that is centred away from the guest, and can be further off. VASP's r²SCAN, at the same structures, differed from 21 energies of solution by a mean of 0.04 eV (1.5%). A search twice as hard found a site over 0.1 eV lower for 16 of 81 charges, and ended that much higher for 3. Real films have rarer and deeper sites, and other defects, than a few small cells do, and their density may differ.", "film_alone": {"atoms_in_a_cell": {"Si": 36, "O": 72}, "density_g_per_cm3": 1.97, "r²SCAN_permittivity_at_Γ_as_a_median_of_three_cells": {"static": 3.31, "optical": 1.98}, "gap_at_Γ_eV": {"r²SCAN": 6.48, "r²SCAN+rVV10": 6.36, "PBEsol": 5.73, "HSE06": 7.53, "DD-PBE0": 10.99}}, "definitions": "An energy of solution is that of moving one atom from its own crystal (diamond-type Ge, relaxed in each semilocal method on a dense mesh), or from the vacuum, to the lowest site found in a cell. Any electrons go to or from the middle of that method's gap. A real contact sets another Fermi level, and each eV higher adds the charge × 1 eV, so a negative energy needn't mean that the metal dissolves. A charge is the whole cell's, and needn't be the guest's oxidation state. Its images are corrected by Kumagai and Oba's scheme. Charges from 0 to +2 were tried. A learned potential relaxed over 100 starts in a cell, in its voids and its bonds, and at each charge r²SCAN relaxed the lowest few and some others. The guest replaces no atom, so a slow reaction with the film could end lower. A charge has values only if r²SCAN leaves no loose electron, hole or spin in the film in at least half of the cells, though the film's own bonds may take up or give a pair of electrons. A level under 0 or over the gap lies in a band. Two of the film's atoms count as bonded up to 0.33 Å over their covalent radii's sum, unless both are Si, Ge, B or P and they share two or more N, O or C neighbours. A bond is listed as broken or made only if their distance also changes by over 0.5 Å, and a metal's contacts with metals, Si or Ge aren't listed.", "stablest_charge_at_mid-gap": {"r²SCAN": "0", "r²SCAN+rVV10": "0", "PBEsol": "0", "HSE06": "0", "DD-PBE0": "+1"}, "its_mean_energy_of_solution_eV": {"from_its_crystal": {"r²SCAN": 2.72, "r²SCAN+rVV10": 2.69, "PBEsol": 2.59}, "from_the_free_atom": {"r²SCAN": -1.16, "r²SCAN+rVV10": -1.37, "PBEsol": -1.56, "HSE06": -1.04, "DD-PBE0": -1.27}}, "references'_moments_μB": {"the_free_atom": 2.0}, "mean_charge_levels_over_the_valence_edge_eV": {"r²SCAN": {"+2/+1": 1.8, "+1/0": 2.85}, "r²SCAN+rVV10": {"+2/+1": 1.85, "+1/0": 2.88}, "PBEsol": {"+2/+1": 1.82, "+1/0": 2.42}, "HSE06": {"+2/+1": 2.62, "+1/0": 3.67}, "DD-PBE0": {"+2/+1": 4.62, "+1/0": 5.92}}, "methods_agree_on": {"the_stablest_charge": false, "the_sign_from_its_crystal": true, "the_sign_from_the_free_atom": true}, "by_charge": {"0": {"mean_from_its_crystal_eV": {"r²SCAN": 2.72, "r²SCAN+rVV10": 2.69, "PBEsol": 2.59}, "mean_from_the_free_atom_eV": {"r²SCAN": -1.16, "r²SCAN+rVV10": -1.37, "PBEsol": -1.56, "HSE06": -1.04, "DD-PBE0": -0.84}, "r²SCAN_lowest_sites": {"cell 1": {"from_its_crystal_eV": 2.62, "film's_bonds_changed": {"broken": {"Si–O": 1}}, "neighbours_Å": "O 1.83, Si 2.44", "guest's_Bader_charge_e": 0.79, "cell's_moment_μB": 0, "highest_filled_level": {"over_the_film's_valence_edge_eV": 2.73, "share_on_the_guest": 0.46}, "lowest_empty_level": {"over_the_film's_valence_edge_eV": 5.44, "share_on_the_guest": 0.61}, "atoms_within_3.6_Å_of_the_guest_xyz": "O -1.54 -0.51 -0.86; Si -0.01 2.19 -1.08; O -1.06 1.59 1.68; Si -1.71 -1.92 -1.61; O 0.40 3.19 0.16; O 1.36 -0.31 -3.06; O 1.16 2.26 -2.20; Si -0.40 3.11 1.55; O -0.57 -2.07 -2.77; Si -2.47 1.03 2.32; O -1.59 -3.13 -0.55; O -1.40 2.86 -1.60"}, "cell 2": {"from_its_crystal_eV": 2.81, "film's_bonds_changed": {"broken": {"Si–O": 1}}, "neighbours_Å": "O 1.81, Si 2.49", "guest's_Bader_charge_e": 0.9, "cell's_moment_μB": 0, "highest_filled_level": {"over_the_film's_valence_edge_eV": 2.46, "share_on_the_guest": 0.44}, "lowest_empty_level": {"over_the_film's_valence_edge_eV": 5.2, "share_on_the_guest": 0.6}, "atoms_within_3.6_Å_of_the_guest_xyz": "O -1.16 1.25 0.61; Si -1.07 -1.85 1.28; O -1.26 -0.35 -2.17; Si -2.76 1.34 0.58; O 0.14 -2.93 1.39; O -1.29 -1.34 2.84; O -3.29 0.50 -0.73; Si -0.22 -0.61 -3.42; O 0.79 0.66 -3.43"}}}, "+1": {"mean_from_its_crystal_eV": {"r²SCAN": 3.1, "r²SCAN+rVV10": 2.99, "PBEsol": 3.04}, "mean_from_the_free_atom_eV": {"r²SCAN": -0.77, "r²SCAN+rVV10": -1.07, "PBEsol": -1.11, "HSE06": -0.94, "DD-PBE0": -1.27}, "r²SCAN_lowest_sites": {"cell 1": {"from_its_crystal_eV": 3.07, "charge_correction_in_that_eV": 0.44, "film's_bonds_changed": "none", "neighbours_Å": "O 2.17, O 2.22", "guest's_Bader_charge_e": 0.79, "cell's_moment_μB": 1.0, "guest's_Hirshfeld_moment_μB": 0.85, "highest_filled_level": {"over_the_film's_valence_edge_eV": 2.19, "share_on_the_guest": 0.83}, "lowest_empty_level": {"over_the_film's_valence_edge_eV": 3.9, "share_on_the_guest": 0.67}, "atoms_within_3.6_Å_of_the_guest_xyz": "O -2.00 0.36 -0.76; O -1.30 1.11 1.42; Si -2.74 0.98 0.59; O 1.97 -0.69 2.39; O 1.99 -1.98 -1.73; Si -0.87 1.43 2.99; O 0.74 1.50 3.01; Si -2.79 -0.42 -2.01; O -1.69 -0.28 -3.15"}, "cell 2": {"from_its_crystal_eV": 3.14, "charge_correction_in_that_eV": 0.44, "film's_bonds_changed": "none", "neighbours_Å": "O 2.18, O 2.22", "guest's_Bader_charge_e": 0.79, "cell's_moment_μB": 1.0, "guest's_Hirshfeld_moment_μB": 0.78, "highest_filled_level": {"over_the_film's_valence_edge_eV": 1.88, "share_on_the_guest": 0.77}, "lowest_empty_level": {"over_the_film's_valence_edge_eV": 3.93, "share_on_the_guest": 0.72}, "atoms_within_3.6_Å_of_the_guest_xyz": "O -1.41 -0.65 1.53; O -1.32 -1.00 -1.48; O 0.70 0.03 -2.67; Si -0.27 -1.27 -2.77; Si -2.84 0.26 1.39; Si -1.28 -2.18 2.25; O 0.17 -2.78 1.93; Si -2.97 -0.60 -1.56; O -3.41 -0.26 -0.04; O -2.70 1.88 1.33"}}}, "+2": {"mean_from_its_crystal_eV": {"r²SCAN": 4.54, "r²SCAN+rVV10": 4.32, "PBEsol": 4.08}, "mean_from_the_free_atom_eV": {"r²SCAN": 0.67, "r²SCAN+rVV10": 0.26, "PBEsol": -0.07, "HSE06": 0.21, "DD-PBE0": -0.4}, "r²SCAN_lowest_sites": {"cell 1": {"from_its_crystal_eV": 4.5, "charge_correction_in_that_eV": 1.71, "film's_bonds_changed": "none", "neighbours_Å": "O 2.00, O 2.14, O 2.22", "guest's_Bader_charge_e": 1.44, "cell's_moment_μB": 0, "lowest_empty_level": {"over_the_film's_valence_edge_eV": 2.73, "share_on_the_guest": 0.56}, "atoms_within_3.6_Å_of_the_guest_xyz": "O -1.02 -1.64 -0.53; O 1.65 -1.30 0.42; O 0.57 -0.70 -2.03; O 1.05 0.54 2.40; O 1.08 1.71 -1.96; O -1.50 0.25 2.41; Si -0.30 -2.08 -2.00; Si 1.79 0.35 -2.45; O -1.58 1.55 -2.24; Si 3.12 -0.52 0.02; Si -1.44 -2.80 0.63; O 3.05 0.88 0.79; Si -0.30 1.08 3.15; O -0.02 -3.10 1.36; O 3.03 -0.15 -1.55; Si 1.58 -2.83 1.18; Si -0.27 2.48 -2.52; O -2.46 -2.05 1.59"}, "cell 2": {"from_its_crystal_eV": 4.58, "charge_correction_in_that_eV": 1.8, "film's_bonds_changed": "none", "neighbours_Å": "O 2.08, O 2.10, O 2.17", "guest's_Bader_charge_e": 1.45, "cell's_moment_μB": 0, "lowest_empty_level": {"over_the_film's_valence_edge_eV": 2.23, "share_on_the_guest": 0.61}, "atoms_within_3.6_Å_of_the_guest_xyz": "O 0.34 2.04 -0.17; O 2.02 -0.15 0.53; O 1.07 -1.06 -1.56; O -2.10 -0.26 -1.71; Si 2.56 -1.09 -0.79; O -2.20 1.83 0.54; Si -1.01 2.90 0.52; O -3.32 -0.52 0.59; Si -3.14 -1.19 -0.84; Si 1.76 2.94 -0.61; Si 2.79 -0.07 2.11; O -2.36 -2.59 -0.58; Si -3.15 0.81 1.43; O 1.63 -0.25 3.18; Si 0.65 -1.77 -3.07"}}}}, "doubts": ["The cells are too small for a higher charge, which may be stabler.", "Some of these results are doubtful; see the notes after them."], "notes_on_the_results": {"doubts": ["No lower charge than the stablest was tried."]}, "run_times": ["the guest's starting places, by geometry alone, 2 runs: 20 to 21 s each on 4 vCPUs (AMD EPYC 9755).", "relaxations with a learned potential, and not DFT, 12 runs (109 atoms): 7 to 36 s each on one shared H100.", "relaxations at each charge, in r²SCAN at the searches' cutoff, in our DFT code, 2 runs (109 atoms): 82 to 97 s each on one H100.", "single points in r²SCAN, then r²SCAN+rVV10, then PBEsol, with the search for lower states, in our DFT code, 8 runs (108 to 109 atoms): 68 to 574 s each on 8 vCPUs (AMD EPYC, AMD EPYC 9755, Intel Xeon).", "single points in HSE06, then DD-PBE0, with the search for lower states, in our DFT code, 2 runs (108 atoms): 13 to 14 s each on one H200.", "single points in HSE06, then DD-PBE0, with the search for lower states, in our DFT code, 6 runs (109 atoms): 19 to 43 s each on one H100.", "relaxations of the film with the guest taken out, in r²SCAN at the searches' cutoff, in our DFT code, 2 runs (108 atoms): 207 to 217 s each on 4 vCPUs (AMD EPYC 9755).", "relaxations at each charge, in r²SCAN at the searches' cutoff, in our DFT code (109 atoms): 363 s on 4 vCPUs (AMD EPYC 9755).", "the free atom in r²SCAN, in our DFT code (1 atoms): 193 s on 8 vCPUs (AMD EPYC).", "the free atom in r²SCAN+rVV10, in our DFT code (1 atoms): 156 s on 8 vCPUs (AMD EPYC).", "the free atom in PBEsol, in our DFT code (1 atoms): 48 s on 8 vCPUs (AMD EPYC).", "the free atom in HSE06, in our DFT code (1 atoms): 116 s on 8 vCPUs (AMD EPYC).", "the free atom in DD-PBE0, in our DFT code (1 atoms): 171 s on 8 vCPUs (AMD EPYC 9755).", "the guest's own crystal, relaxed in r²SCAN, in our DFT code (2 atoms): 9 s on 8 vCPUs (AMD EPYC).", "the guest's own crystal, relaxed in r²SCAN+rVV10, in our DFT code (2 atoms): 16 s on 8 vCPUs (AMD EPYC).", "the guest's own crystal, relaxed in PBEsol, in our DFT code (2 atoms): 8 s on 8 vCPUs (AMD EPYC)."]}